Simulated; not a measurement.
{"formula": "Rb2Na2HgAs2", "space_group": "R-3m", "property": "relaxed structure and formation energy", "method": {"name": "r²SCAN+rVV10", "program": "our DFT code"}, "notes": ["A learned potential took the relaxation's first steps, and DFT finished it. No distortion of lower symmetry was looked for, except any that an order of spins or orbitals brings, so the crystal may be unstable against one.", "The values with spin–orbit coupling rest on a further run, with no atom moved. All the others leave it out. In our tests on six compounds, our DFT code and VASP differed by 0.01 eV per atom on average in the coupling's effect on the formation energy.", "The hull is built from a list of measured and predicted phases of these elements, in the same method. Most of those were relaxed by a learned potential and then loosely by DFT, which in a few left the potential's cell as it was.", "Our list of phases has no other structure of this formula, so none was compared.", "Without spin–orbit coupling, a narrow gap in r²SCAN+rVV10 of a compound of Sb, Te, Hg or Tl can be too wide as well as too narrow."], "values": {"formation_energy_eV_per_atom": -0.466, "energy_above_hull_meV_per_atom": 49, "cohesive_energy_eV_per_atom": 2.01, "band_gap_eV": 0.9, "gap_is_direct": true, "least_direct_gap_eV": 0.9, "density_g_per_cm3": 3.86, "volume_Å3_per_atom": 34.87, "magnetic_order": "none", "formation_energy_with_spin_orbit_eV_per_atom": -0.477, "band_gap_with_spin_orbit_eV": 0.81, "least_direct_gap_with_spin_orbit_eV": 0.81, "dimensions_of_bonding": 3, "is_polar": false, "nearest_neighbours_Å": {"Hg–As": 2.47, "Na–As": 3.2, "Rb–As": 3.37}, "neighbours": {"Rb": "4 As (3 at 3.37 and 1 at 3.55 Å) [RbAs₄ tetrahedron, angles 105 to 114°]", "Na": "3 As at 3.20 Å [NaAs₃, with angles of 114°]", "Hg": "2 As at 2.47 Å (180° apart)", "As": "1 Hg at 2.47 Å, 3 Na at 3.20 Å and 4 Rb (3 at 3.37 and 1 at 3.55 Å) [AsHgNa₃Rb₄ cube]"}, "shortest_distances_of_other_pairs_Å": {"Na–Hg": 3.5, "Rb–Na": 3.78, "Rb–Rb": 3.79}, "lowest_mixture_of_other_formulas": [{"formula": "Na4HgAs2", "space_group": "R-3m", "share_of_atoms": 0.5, "formation_energy_eV_per_atom": -0.495, "structure_is_by_analogy": true}, {"formula": "Rb4HgAs2", "space_group": "R-3m", "share_of_atoms": 0.5, "formation_energy_eV_per_atom": -0.534, "structure_is_by_analogy": true}], "energy_above_that_mixture_meV_per_atom": 49}, "structure": {"cell": {"a": 5.351, "c": 29.532}, "sites": [["Rb", "6c", 0, 0, 0.2039], ["Na", "6c", 0, 0, 0.3892], ["Hg", "3a", 0, 0, 0], ["As", "6c", 0, 0, 0.0835]], "relaxed_in": "r²SCAN+rVV10", "before_relaxation": {"source": "a calculated one from the Open Quantum Materials Database", "space_group": "R-3m", "cell": {"a": 5.385, "c": 29.744}, "sites": [["Rb", "6c", 0, 0, 0.2044], ["Na", "6c", 0, 0, 0.3918], ["Hg", "3a", 0, 0, 0], ["As", "6c", 0, 0, 0.0845]]}}, "notes_on_the_results": {"notes": ["Through its 3 As, Na shares corners with 6 Na (Na–As–Na 114°). That count leaves out Rb and Hg.", "The formation energy is relative to bcc Rb, bcc Na, solid Hg and grey As.", "No moments survive from a start with parallel spins.", "The band gap is direct, at Γ."], "on_the_method": {"known_error": "On compounds with a large volume per atom in our tests, it missed measured formation enthalpies by 0.06 eV per atom and volumes by 1.7% on average. Its competing phases and elements may have used any of our builds. Put on one zero, their energies agreed within 0.13 meV per atom in nine of ten, but about one magnetic run in fifty ended in another state."}}, "run_times": {"relaxation_and_ground_state": ["The learned potential PET-MAD, first guess at the structure, which DFT may not use (7 atoms): 9 s on 4 vCPUs (AMD EPYC).", "Our DFT code, r²SCAN+rVV10 single point, 4 runs (7 atoms): from 10 s (50 k-points) to 18 s (200 k-points) on 4 vCPUs (Intel Xeon), summing to 59 s.", "Our DFT code, r²SCAN+rVV10 relaxation (7 atoms, 81 k-points, 7 steps): 23 s on 4 vCPUs (Intel Xeon).", "Our DFT code, r²SCAN+rVV10 single point with band energies, 2 runs (7 atoms, 108 k-points): 17 s (bands at 31 k-points) and 26 s (bands at 68 k-points) on 4 vCPUs (Intel Xeon).", "Our DFT code, r²SCAN+rVV10+SOC single point with band energies (7 atoms, 50 k-points, bands at 9 k-points): 4 s on 16 vCPUs (AMD EPYC).", "Together these used 10 vCPU-minutes."]}}